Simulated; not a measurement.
{"formula": "Ba2Pt4AuGe3", "space_group": "P-4m2", "property": "electric field gradients and quadrupole couplings", "method": {"name": "r²SCAN", "program": "dft", "known_error": "These runs use's own PAW data, which differ from the ground state's."}, "notes": ["The gradients are for atoms at rest. Vzz is the tensor's principal value of largest size. A coupling is the size of eQVzz/h, for the isotope's tabulated quadrupole moment Q (Stone, IAEA, INDC(NDS)-0833, 2021). A site's number counts its element's sites in the structure's order.", "Spin–orbit coupling is left out, which can move the gradients at and beside Pt and Au. In our tests it moved some heavy elements' by next to nothing, and Bi's in Bi₂Se₃ by over half."], "values": {"sites": {"Ba": {"Vzz_1e21_V_per_m2": -1.24, "asymmetry": 0.67, "isotope": "137Ba", "quadrupole_coupling_size_MHz": 7.07, "highest_NQR_line_MHz": 3.79}, "Pt1": {"Vzz_1e21_V_per_m2": 19.2, "asymmetry": 0.0}, "Pt2": {"Vzz_1e21_V_per_m2": 20.5, "asymmetry": 0.0}, "Pt3": {"Vzz_1e21_V_per_m2": -10.6, "asymmetry": 0.15}, "Au": {"Vzz_1e21_V_per_m2": 8.02, "asymmetry": 0.0, "Vzz_axis": "along c", "isotope": "197Au", "quadrupole_coupling_size_MHz": 106, "highest_NQR_line_MHz": 53.0}, "Ge1": {"Vzz_1e21_V_per_m2": -7.66, "asymmetry": 0.0, "isotope": "73Ge", "quadrupole_coupling_size_MHz": 36.3, "highest_NQR_line_MHz": 6.05}, "Ge2": {"Vzz_1e21_V_per_m2": -4.79, "asymmetry": 0.27, "isotope": "73Ge", "quadrupole_coupling_size_MHz": 22.7, "highest_NQR_line_MHz": 3.76}}}, "structure": {"cell": {"a": 4.583, "c": 10.156}, "sites": [["Ba", "2g", 0, 0.5, 0.254], ["Pt", "1a", 0, 0, 0], ["Pt", "1b", 0.5, 0.5, 0], ["Pt", "2g", 0, 0.5, 0.6414], ["Au", "1c", 0.5, 0.5, 0.5], ["Ge", "1d", 0, 0, 0.5], ["Ge", "2g", 0, 0.5, 0.8866]], "relaxed_in": "r²SCAN", "starting_structure": "a calculated one from the Alexandria database"}, "ground_state": {"method": "r²SCAN", "program": "dft", "energy_above_hull_meV_per_atom": 77, "magnetic_order": "none"}, "notes_on_the_results": {"notes": ["By Löwdin's projections in the DFT code, Au's d orbitals hold 9.68 electrons, and dxy + dx²−y² − (dxz + dyz)/2 − dz² is −0.02, with z along the axis of Vzz. These counts move charge from anions to cations, so they compare only between sites with like neighbours, and to about 0.03 electron. A positive imbalance makes Vzz more positive, but uneven p orbitals, which aren't counted, often outweigh it.", "The gradient at Pt1, Pt2 and Pt3 is what is left of large parts that cancel.", "The gradient at Au is less sure than the known error says. Those of linear gold(I) were 11 to 38% too small, and those of square-planar gold(III) up to 1.9 mm/s off, most of all where the measured one is near zero.", "At Ba, Pt1, Pt2, Pt3, Ge1 and Ge2, a coarser mesh of k-points may change the gradient by up to a quarter, or by 0.04 × 10²¹ V/m² where it is small.", "We haven't compared a gradient at Pt1, Pt2 and Pt3 with measurement, so the known error doesn't cover it."]}, "run_times": {"this_property": ["r²SCAN single point with electric field gradients (10 atoms, 1,960 k-points): 2.0 min on 4 vCPUs (Intel Xeon).", "r²SCAN single point with electric field gradients on a coarser k-mesh as a check (10 atoms, 968 k-points): 1.8 min on 4 vCPUs (Intel Xeon).", "r²SCAN single point (10 atoms, 432 k-points): 82 s on 4 vCPUs (Intel Xeon).", "Together these used 21 vCPU-minutes."]}}